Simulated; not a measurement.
{"material": "amorphous Co₄₂Fe₃₉B₁₉", "nominal_atomic_percent": {"B": 19.0, "Co": 42.0, "Fe": 39.0}, "how_its_cells_were_made": "The learned potential PET-OMat-S 1.0 cooled 4 melts of about 100 atoms (starting temperature 2600 to 2800 K) at 71 to 78 K/ps, with its pressure corrected to DFT's, to 45% of their starting temperature, and then to 300 K in a few ps. VASP, in r²SCAN at one k-point, with collinear spin from a ferromagnetic start, then relaxed each glass's atoms and volume at 0 K. So fast a quench leaves more disorder than a real glass has, and the composition may really crystallise or unmix.", "cell": "Number 2 of 4. One cell's values scatter about the glass's.", "atoms_in_the_cell": {"B": 19, "Co": 43, "Fe": 40}, "structure": {"method": "A learned potential's quench, relaxed in r²SCAN by VASP.", "cubic_cell_side_angstrom": 10.173, "positions_angstrom": {"B": [[4.13, 5.43, 9.0], [3.39, 2.28, 1.94], [7.81, 9.08, 1.52], [2.27, 7.55, 1.24], [0.79, 8.42, 0.95], [1.31, 2.38, 7.01], [5.54, 2.0, 5.76], [5.1, 4.37, 3.76], [8.93, 5.97, 2.8], [2.46, 8.8, 8.47], [6.53, 8.77, 8.93], [6.98, 4.68, 6.3], [1.06, 7.86, 3.93], [5.34, 7.21, 3.37], [1.74, 9.06, 4.94], [1.41, 6.44, 7.69], [1.48, 4.52, 3.03], [5.69, 7.98, 4.89], [7.74, 2.8, 2.84]], "Co": [[3.08, 2.39, 6.05], [7.81, 3.22, 0.79], [9.51, 10.0, 5.67], [7.27, 0.99, 1.66], [0.2, 3.72, 7.9], [5.69, 5.6, 7.63], [4.5, 1.38, 7.52], [1.82, 2.49, 3.54], [1.35, 0.76, 5.82], [8.24, 2.24, 8.64], [2.43, 4.74, 6.99], [3.36, 7.01, 7.93], [2.98, 0.5, 4.22], [9.68, 7.87, 2.58], [9.67, 6.18, 8.7], [8.54, 5.11, 4.73], [9.64, 4.09, 2.66], [8.1, 0.08, 9.71], [3.42, 4.19, 2.56], [1.99, 8.99, 2.58], [0.47, 9.59, 9.35], [6.57, 0.33, 7.85], [7.64, 1.23, 6.03], [6.4, 2.99, 7.34], [3.95, 3.76, 0.35], [2.19, 0.61, 8.09], [1.78, 1.0, 1.34], [4.36, 2.43, 4.03], [0.01, 5.66, 6.45], [6.78, 3.38, 4.69], [4.28, 3.57, 8.28], [5.78, 9.68, 0.44], [3.76, 8.41, 4.18], [9.52, 7.77, 5.2], [3.84, 1.38, 0.04], [3.12, 9.18, 6.48], [1.43, 7.4, 9.53], [9.61, 1.95, 2.0], [6.11, 5.79, 4.81], [7.2, 4.81, 2.69], [5.14, 5.66, 2.11], [9.09, 7.92, 0.11], [7.9, 4.58, 8.54]], "Fe": [[4.36, 0.4, 2.28], [7.61, 7.3, 3.8], [4.28, 8.06, 1.79], [8.46, 9.83, 3.48], [0.73, 3.64, 5.32], [6.17, 9.15, 3.03], [1.6, 3.42, 1.19], [6.51, 1.21, 3.88], [9.7, 9.98, 1.36], [8.41, 5.66, 0.78], [6.75, 7.29, 1.37], [9.82, 4.0, 10.09], [0.46, 5.93, 3.98], [8.51, 8.75, 7.8], [4.16, 6.6, 5.69], [6.04, 2.02, 9.65], [4.79, 4.06, 5.95], [0.78, 8.48, 7.21], [9.87, 1.02, 7.59], [5.09, 7.3, 9.67], [0.64, 6.02, 1.33], [2.16, 2.69, 8.94], [5.79, 7.97, 7.1], [6.05, 4.88, 10.15], [3.32, 5.99, 0.65], [8.67, 3.41, 6.43], [0.58, 0.37, 3.57], [5.63, 2.94, 2.01], [2.94, 9.3, 0.25], [9.13, 2.15, 4.37], [2.65, 6.52, 3.07], [1.86, 5.05, 9.27], [7.91, 6.6, 6.57], [7.37, 6.87, 8.99], [7.32, 9.09, 5.53], [2.83, 4.66, 4.71], [4.47, 9.49, 8.55], [1.87, 6.99, 5.67], [0.1, 1.67, 9.89], [5.05, 10.15, 5.44]]}}, "density": {"method": "The volume that VASP's r²SCAN gave after the learned potential's quench.", "known_error": "Against 31 measured amorphous metals it was 3% high on average, and its root-mean-square error in a change was 9%.", "g_per_cm3": 7.84}}